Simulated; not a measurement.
{"film": "amorphous In–Ga–Zn oxide (In:Ga:Zn = 10:1:1)", "defect": "one added H", "method": "Plane-wave PAW DFT in VASP 6.6.1, with the potentials In_d, Ga_d_GW, Zn, O and H, at 450 eV, in a periodic amorphous cell of about 72 metal atoms, made self-consistent at the one k-point (¼, ¼, ¼). Each run begins with a rough one in PBEsol, which in a charged cell gives a BRMIX warning, as it starts from neutral atoms. Every run is a single point at a structure that r²SCAN relaxed in our DFT code, in a cell that a learned potential had quenched. A defect's structure is a minimum from a search about one site. It needn't be the lowest there, nor its charge the stable one. The cell has one defect for about 100 O, and a uniform background cancels any charge. Its O are matched to the perfect film's by the least movement, which also names any vacant site, and a distance from the defect is from the nearest of that site and its H. r²SCAN and LAK are meta-GGAs, and HSE06 is a screened hybrid. A quadrupole coupling, as NMR sees it, is C_Q = eQV_zz/h, where V_zz is the largest principal value in size of the electric field gradient at the nucleus, with the atoms at rest and no spin. η is that tensor's asymmetry, from 0 to 1, and near 1 the sign of C_Q means little. Q is 2.85783 for ²H, −25.58 for ¹⁷O, 772 for ¹¹⁵In, 107 for ⁷¹Ga and 122 for ⁶⁷Zn, in mb (Pyykkö, Mol. Phys. 116, 1328, 2018), the last good to 8%. The cores are frozen, so their polarisation is left out. The atoms described are any H, any hydroxyl's O, the nearest metal to any H on metal and, where electrons are trapped, the nearby metal or pair of metals whose spheres gain most s electrons in r²SCAN. Beside an H, those must also match the metals that hold the electrons in our DFT code. If that leaves no O or no metal, the most changed one is added, which is that within 4 Å whose 1s level the defect moves most, up or down. In, Ga and Zn count as bonded to O within 2.65, 2.35 and 2.5 Å, and to H within 2.45, 2.2 and 2.25, and H to O within 1.3.", "film's_making": "The film is modelled by 7 cubic, periodic and stoichiometric cells of 177 atoms, with no surface and no hydrogen of their own. A learned potential cooled each from a melt, at 30 K/ps from 1,900 to 700 K, at no pressure. Most compositions were cooled more slowly, but those like this one then tend to crystallise. 1 more of this film's cells was dropped for beginning to crystallise. r²SCAN relaxed the cells to zero pressure, though a cube keeps a shear stress of about 1 GPa, and aged them: it put a vacancy (neutral, and +2) or a proton at each O, or a hydride beside each metal atom, relaxed, undid that and relaxed again, and kept any form that was over 0.04 eV lower with no O–O or metal–metal bond. A wider search can still find lower ones. A sputtered or ALD film isn't made so, and its structure may differ.", "known_errors": "Against PySCF's r²SCAN with all electrons in 11 small molecules, the gradients at In, Ga and Zn were on average 10 to 12% too small with the usual potentials, and 2 to 4% with semicore ones, which free the next s and p shells. With either they were about 4% too small at O, and 3% too large at H. In four cells of amorphous InGaZnO₄, semicore potentials raised In's by 10%, Ga's by 9% and Zn's by 4%. No value here is corrected for that. In five defects' cells with the usual potentials, a cutoff of 600 eV or four k-points moved an element's in r²SCAN by under 1% on average. No larger cell was tried, and no second code has repeated a film.", "lab_check": "Against seven measured couplings of Zn, Ga and O in crystalline oxides and hydroxides, r²SCAN's median miss was 20%, which misses our bar of 15%, LAK's 20% and HSE06's 18%. r²SCAN's were 20 to 26% too small at three Ga, 43% at the one Zn, and up to 17% too large at three O. With semicore potentials, which we tried afterwards, its median miss was 18%. We found none at In or H, or in a film.", "series": "Quadrupole couplings: added H atoms in amorphous In–Ga–Zn oxide (In:Ga:Zn = 10:1:1)", "cell": {"name": "cell 5, site 176", "atoms_with_no_defect": "In60 Ga6 Zn6 O105", "side_Å": 13.35, "film's_density_g/cm³": 6.57}, "charge": "−1", "hydrogen_is": "a hydroxyl", "atoms_within_4_Å_of_the_defect_or_described_below,_by_their_numbers_in_this_cell,_xyz_in_Å": "H 177: 0.00 0.00 0.00; O 106: -0.77 -0.54 0.30; O 90: 1.55 0.33 -0.67; Ga 63: 2.14 -0.75 0.83; In 8: 1.06 -1.37 -1.88; O 176: 1.16 -0.36 2.36; In 56: -0.94 -0.66 2.46; In 24: -2.59 0.81 0.24; O 133: 1.85 -2.38 0.00; O 145: -2.53 -0.68 -1.59; O 94: -1.78 1.34 2.23; In 46: 1.60 2.54 -1.01; Zn 66: -2.45 -2.12 -0.10; O 143: 1.16 2.96 1.04; Zn 69: -1.31 0.78 -3.06; O 86: -0.37 -0.89 -3.34; O 140: -2.95 -1.15 1.51; O 87: -0.05 2.18 -2.82; O 165: -0.10 -3.24 -1.96; In 40: -0.53 3.02 2.25; O 132: 3.59 0.07 1.58; In 11: -2.69 3.42 -0.60", "about_this_form": ["Its H is bonded as at charge +1, and metals nearby trap the two further electrons. Except in Ga-rich films with no In, such forms nearly always lie over their site's form at +1 in HSE06, even with the Fermi level at the conduction edge.", "The film doesn't go back once this defect is undone, so its changes include a lasting rearrangement."], "nuclei": [{"nucleus": "²H of atom 177", "is": "a hydroxyl's H", "neighbours_(and_how_many_O_each_metal_has)": "nearest O at 0.986 and 1.72 Å; its O has In at 2.17 Å (6 O), In at 2.27 Å (5 O), Zn at 2.34 Å (5 O)", "C_Q_MHz": {"r²SCAN": 0.221, "LAK": 0.22, "HSE06": 0.223}, "η": {"r²SCAN": 0.02, "LAK": 0.02, "HSE06": 0.02}}, {"nucleus": "¹⁷O of atom 106", "is": "a hydroxyl's O", "neighbours_(and_how_many_O_each_metal_has)": "In at 2.17 Å (6 O), In at 2.27 Å (5 O), Zn at 2.34 Å (5 O); H at 0.986 Å", "from_the_defect_Å": 0.99, "in_the_perfect_film": "Zn at 1.99 Å (4 O), In at 2.03 Å (5 O), In at 2.08 Å (5 O)", "moved_from_there_Å": 2.92, "in_the_perfect_film_in_r²SCAN": {"C_Q_MHz": 4.76, "η": 0.43}, "C_Q_MHz": {"r²SCAN": -5.26, "LAK": -5.54, "HSE06": -5.32}, "η": {"r²SCAN": 0.14, "LAK": 0.14, "HSE06": 0.13}}, {"nucleus": "¹¹⁵In of atom 11", "is": "a metal with a share of the trapped electrons", "neighbours": "O at 2.13, 2.14, 2.15 and 2.33 Å; nearest metal In at 2.74 Å", "from_the_defect_Å": 4.39, "in_the_perfect_film": "O at 2.08, 2.10, 2.11, 2.13 and 2.24 Å; nearest metal In at 3.24 Å", "moved_from_there_Å": 0.25, "s_electrons_gained_in_r²SCAN": 0.11, "in_the_perfect_film_in_r²SCAN": {"C_Q_MHz": 202, "η": 0.46}, "C_Q_MHz": {"r²SCAN": -163, "LAK": -185, "HSE06": -179}, "η": {"r²SCAN": 0.48, "LAK": 0.41, "HSE06": 0.46}}, {"nucleus": "¹¹⁵In of atom 24", "is": "a metal with a share of the trapped electrons", "neighbours": "O at 2.15, 2.21, 2.27, 2.36 and 2.36 Å; nearest metal In at 2.74 Å", "from_the_defect_Å": 2.72, "in_the_perfect_film": "O at 2.03, 2.07, 2.09, 2.16 and 2.22 Å; nearest metal Zn at 3.10 Å", "moved_from_there_Å": 0.32, "s_electrons_gained_in_r²SCAN": 0.08, "in_the_perfect_film_in_r²SCAN": {"C_Q_MHz": 200, "η": 0.6}, "C_Q_MHz": {"r²SCAN": 181, "LAK": 189, "HSE06": 195}, "η": {"r²SCAN": 0.46, "LAK": 0.59, "HSE06": 0.5}}], "other_atoms_within_4_Å": {"columns": "the atom (and its neighbours), its distance from the defect in Å, C_Q in MHz in the perfect film in r²SCAN, the same here in r²SCAN, LAK and HSE06, and η here in r²SCAN", "rows": ["O 90 (In2Ga) 1.72 4.97 4.34 4.02 4.60 0.37", "Ga 63 (4 O) 2.41 -15.9 -20.4 -20.5 -21.3 0.56", "In 8 (5 O) 2.56 240 203 200 213 0.84", "O 176 (In3Ga, was In2Ga) 2.65 4.68 2.98 2.77 3.15 0.40", "In 56 (6 O, was 5 O) 2.72 167 185 182 193 0.37", "O 133 (In3Ga) 3.01 -3.80 -4.00 -3.78 -4.13 0.60", "O 145 (In3Zn2, was In3Zn) 3.06 3.45 -1.94 -1.88 2.08 1.00", "O 94 (In4, was In3) 3.15 3.35 1.78 1.65 1.90 0.48", "In 46 (6 O) 3.16 -114 -136 -135 -146 0.62", "Zn 66 (5 O) 3.24 14.2 32.8 33.7 33.0 0.01", "O 143 (In2Zn, was In3Zn) 3.35 -4.46 4.81 4.52 5.03 0.80", "Zn 69 (4 O) 3.42 19.1 39.3 40.1 39.8 0.10", "O 86 (In3Zn) 3.48 2.63 2.62 2.52 2.63 0.50", "O 140 (In2GaZn) 3.51 3.62 2.41 2.33 2.50 0.68", "O 87 (InZn3) 3.56 -2.08 2.05 1.97 2.13 0.52", "O 165 (In4) 3.79 -0.81 1.32 1.25 1.42 0.38", "In 40 (5 O) 3.80 -159 202 200 213 0.91", "O 132 (In3Ga) 3.92 -2.85 -2.74 -2.62 -2.82 0.25"]}, "run_times": ["r²SCAN ground state, with core levels and field gradients, in VASP, 2 runs (177 to 178 atoms): 813 to 831 s each on 16 vCPUs (AMD EPYC).", "LAK ground state, with core levels and field gradients, in VASP (178 atoms): 743 s on 16 vCPUs (Intel Xeon).", "HSE06 ground state, with core levels and field gradients, in VASP (178 atoms): 4,241 s on 16 vCPUs (AMD EPYC)."]}